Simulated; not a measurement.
{"formula": "Fe3PdPt2", "space_group": "Imma", "property": "magnetic ground state among collinear orders", "method": {"name": "r²SCAN", "program": "dft", "known_error": "On metals of V to Ni other than oxides and halides in our tests, it told rightly whether a magnet has a net moment or is an antiferromagnet in 82 of 96, made strong magnets' net moments 14% too large on average, and gave moments to 13 of 22 that have no magnetic order. Its competing phases and elements may have used any of our builds. Put on one zero, their energies agreed within 0.13 meV per atom in nine of ten, but about one magnetic run in fifty ended in another state."}, "notes": ["The moments are spins alone, and a site's is that within a sphere whose radius is about 0.4 of its atom's shortest bond.", "A label such as Fe1 counts that element's sites, in the structure's order.", "The values with spin–orbit coupling rest on a further run, with no atom moved and the spins started along c. All the others leave it out.", "Moments that are too large can reverse the polarisation's sign, as they do in iron.", "r²SCAN puts the magnetic metals Cr, Fe and Co too low in energy beside many of their compounds, so one that has been made can seem unstable, most of all where that element is among its competing phases.", "In our tests r²SCAN made most magnetic metals' net moments too large, a few by over half. A weak moment can be several times too large, and even a large one may not be real."], "caution": "Some of these results are doubtful; see the notes after them.", "structure": {"cell": {"a": 3.863, "b": 7.436, "c": 11.56}, "sites": [["Fe", "4a", 0, 0, 0], ["Fe", "8h", 0, 0.0012, 0.3337], ["Pd", "4e", 0, 0.25, 0.8317], ["Pt", "4e", 0, 0.25, 0.1659], ["Pt", "4e", 0, 0.25, 0.5026]], "relaxed_in": "r²SCAN", "starting_structure": "a calculated one from the Alexandria database"}, "values": {"magnetic_order": "ferromagnetic", "kind_of_order_is_decided_in_this_method": true, "net_moment_μB_per_formula_unit": 10.65, "magnetisation_T": 1.49, "site_moments_μB": {"Fe1": 3.27, "Fe2": 3.28, "Pd": 0.37, "Pt1": 0.42, "Pt2": 0.42}, "spin_polarisation_at_fermi_level_percent": -59, "with_spin_orbit": {"sizes_of_spin_moments_μB": {"Fe": 3.27, "Pd": 0.36, "Pt": 0.41}, "net_spin_moment_μB_per_formula_unit": 10.59}, "without_it_on_the_same_k_points": {"sizes_of_spin_moments_μB": {"Fe": 3.28, "Pd": 0.36, "Pt": 0.42}, "net_spin_moment_μB_per_formula_unit": 10.61}, "list_of_orders": [{"order": "parallel spins", "energy_meV_per_magnetic_atom": 0}, {"order": "spins opposed in none of the Fe1–Fe2 pairs at 2.73 Å, none of the Fe2–Fe2 pairs at 2.74 Å and half at 3.70 Å", "energy_meV_per_magnetic_atom": 34}, {"order": "spins opposed in none of the Fe1–Fe2 pairs at 2.73 Å, none of the Fe2–Fe2 pairs at 2.74 Å and all at 3.70 Å", "energy_meV_per_magnetic_atom": 54}, {"order": "spins opposed in all of the Fe1–Fe2 pairs at 2.73 Å, all of the Fe2–Fe2 pairs at 2.74 Å and all at 3.70 Å", "energy_meV_per_magnetic_atom": 103}]}, "ground_state": {"method": "r²SCAN", "program": "dft", "energy_above_hull_meV_per_atom": 5}, "notes_on_the_results": {"notes": ["By their coarse meshes of k-points, the list's energies can be several meV off.", "The polarisation is averaged over about 0.1 eV, and is negative since it favours the minority spin.", "This is the lowest state found from 17 collinear starts. The list's distances and energies, per Fe, are from rougher runs with fewer k-points, on the structure relaxed from parallel spins. With the two compared states relaxed and with the full k-points, the best other state of short period (spins opposed in none of the Fe1–Fe2 pairs at 2.73 Å, none of Fe2–Fe2 at 2.74 Å and all at 3.70 Å) lies 49 meV per Fe higher. An order that turns over less often, as with two layers up and two down, or unevenly, as with one spin in four, lies closer to parallel spins, at +34 meV per Fe in the rougher runs, but isn't counted as the best other state. The list leaves out further states, from +80 up."]}}